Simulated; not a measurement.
{"formula": "Li2AtBr", "space_group": "P3m1", "property": "relaxed structure and formation energy", "method": {"name": "r²SCAN+rVV10", "program": "our DFT code", "known_error": "On compounds with a large volume per atom in our tests, it missed measured formation enthalpies by 0.06 eV per atom and volumes by 1.7% on average."}, "notes": ["A learned potential took the relaxation's first steps, and DFT finished it. No distortion of lower symmetry was looked for, except any that an order of spins or orbitals brings, so the crystal may be unstable against one.", "The values with spin–orbit coupling rest on a further run, with no atom moved. All the others leave it out. In our tests on six compounds, our DFT code and VASP differed by 0.01 eV per atom on average in the coupling's effect on the formation energy.", "The hull is built from a list of measured and predicted phases of these elements, in the same method. Most of those were relaxed by a learned potential and then loosely by DFT, which in a few left the potential's cell as it was.", "A label such as Li1 counts that element's sites, in the structure's order.", "The formation energy is relative to bcc Li, solid At₂ (a calculated form, as the solid has never been made) and solid Br₂.", "Our list of phases has no other structure of this formula, so none was compared.", "Nearly all the compounds of At from which the hull is built are copies of like elements' compounds, so a missing competing phase is likelier than usual.", "Spin–orbit coupling, left out unless a result names it, is strong in At. In our r²SCAN tests it raised four astatides' formation energies by 0.2 eV per At atom, lowered KAtF₄'s by as much, and narrowed the astatides' gaps by up to 0.9 eV.", "Astatine has no stable isotope, so this crystal is radioactive.", "The gap in r²SCAN+rVV10 is typically 20 to 30% too narrow, by our tests.", "With spin–orbit coupling a gap in r²SCAN+rVV10 is usually too narrow, so it needn't be nearer the real one than the gap without."], "values": {"formation_energy_eV_per_atom": -1.408, "energy_above_hull_meV_per_atom": 34, "band_gap_eV": 3.67, "gap_is_direct": true, "least_direct_gap_eV": 3.67, "density_g_per_cm3": 4.24, "volume_Å3_per_atom": 29.74, "magnetic_order": "none", "formation_energy_with_spin_orbit_eV_per_atom": -1.345, "band_gap_with_spin_orbit_eV": 2.77, "least_direct_gap_with_spin_orbit_eV": 2.77, "dimensions_of_bonding": 3, "is_polar": true, "nearest_neighbours_Å": {"Li–Br": 2.49, "Li–At": 2.78}, "neighbours": {"Li1": "3 Br at 2.61 Å and 1 At at 2.89 Å [LiBr₃At, with angles of 103 and 115°]", "Li2": "1 Br at 2.49 Å and 3 At at 2.78 Å [LiBrAt₃ tetrahedron, angles 105 to 114°]", "At": "4 Li (3 at 2.78 and 1 at 2.89 Å)", "Br": "4 Li (1 at 2.49 and 3 at 2.61 Å)"}, "shortest_distances_of_other_pairs_Å": {"Li–Li": 3.98}, "lowest_mixture_of_other_formulas": [{"formula": "LiAt", "space_group": "P6_3/mmc", "share_of_atoms": 0.5, "formation_energy_eV_per_atom": -1.147, "structure_is_by_analogy": true}, {"formula": "LiBr", "space_group": "Fm-3m", "share_of_atoms": 0.5, "formation_energy_eV_per_atom": -1.736, "structure_is_from": "the Materials Project"}], "energy_above_that_mixture_meV_per_atom": 34}, "structure": {"cell": {"a": 4.402, "c": 7.09}, "sites": [["Li", "1a", 0, 0, 0], ["Li", "1b", "1/3", "2/3", 0.4326], ["At", "1a", 0, 0, 0.5919], ["Br", "1b", "1/3", "2/3", 0.0816]], "relaxed_in": "r²SCAN+rVV10", "before_relaxation": {"source": "a guess, made by putting other elements into another crystal's structure, with its cell estimated from like compounds, by learned potentials and a fit to DFT's volumes", "space_group": "P3m1", "cell": {"a": 4.425, "c": 7.187}, "sites": [["Li", "1a", 0, 0, 0], ["Li", "1b", "1/3", "2/3", 0.4222], ["At", "1a", 0, 0, 0.5892], ["Br", "1b", "1/3", "2/3", 0.0751]]}}, "notes_on_the_results": {"notes": ["Through its 3 Br, Li1 shares corners with 9 Li (Li–Br–Li 103 to 115°). Through its 1 Br, Li2 shares corners with 3 Li (Li–Br–Li 103°). That count leaves out At.", "The relaxed crystal is itself among the listed phases, one built by analogy with a form of Li₂IBr.", "No moments survive from a start with parallel spins.", "The band gap is direct, at Γ."]}, "run_times": {"relaxation_and_ground_state": ["The learned potential PET-MAD, first guess at the structure, which DFT may not use (4 atoms): 13 s on 4 vCPUs (Intel Xeon).", "Our DFT code, r²SCAN+rVV10 single point, 3 runs (4 atoms): from 12 s (75 k-points) to 23 s (450 k-points) on 4 vCPUs (Intel Xeon), summing to 53 s.", "Our DFT code, r²SCAN+rVV10 relaxation (4 atoms, 100 k-points, 12 steps): 69 s on 4 vCPUs (Intel Xeon).", "Our DFT code, r²SCAN+rVV10 single point with band energies, 2 runs (4 atoms, 100 k-points): 8 s (bands at 7 k-points) and 16 s (bands at 68 k-points) on 4 vCPUs (Intel Xeon).", "Our DFT code, r²SCAN+rVV10+SOC single point with band energies (4 atoms, 75 k-points, bands at 6 k-points): 24 s on 4 vCPUs (Intel Xeon).", "Our DFT code, r²SCAN+rVV10+SOC single point with band energies (4 atoms, 75 k-points, with a search for the band edges over many further k-points): 16 s on 16 vCPUs (Intel Xeon).", "Together these used 16 vCPU-minutes."]}}